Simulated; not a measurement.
{"material": "amorphous SiO₂/largely crystalline HfO₂ with an oxide layer of 50% Be and 50% Ge", "family": "dipole layers between amorphous silica and largely crystalline hafnia", "design": {"dopant": "Be", "codopant": "Ge", "share": 50}, "added_cations_1e14_per_cm2": {"Be": 3.63, "Ge": 3.63}, "method": "Learned potentials made this structure. NEP89 quenched the two films, and PET-MAD relaxed them, and then, with every mass set to 25 u, melted the middle of the stack at 5000 K, held it at 3200 K for 4.5 ps, cooled it to 1400 K in 9 ps and then to 100 K, and relaxed it. r²SCAN at 500 eV (PAW, Γ point, dipole correction) then relaxed it for up to 12 steps, towards 0.12 eV/Å. Atoms tagged 0 stayed where the potentials put them, and those tagged 2 moved as one body. The undoped stacks' and crystalline oxides' values were calculated beforehand in the DFT code, with the same PAW files. A threshold shift is the vacuum step of a blank, which is the same stack with a layer of HfO₂, less this stack's.", "check_against_measurements": "This method missed its check: for six elements, differences between mean shifts were 0.32 V off, where 0.25 was allowed and predicting no change gives 0.44. That supports a large change's direction, and not its size. The other quantities are unchecked. No measured shift was compared for Be. No measured shift was compared for Ge.", "limits": "There is no silicon channel, gate metal or fixed charge, and the layer was put at the interface by hand. The potentials have no explicit long-range electrostatics. PET-MAD's energies favour large dipoles more than r²SCAN's do, so it probably exaggerates differences between layers. The slab's free faces can set its gap. The melt's height is fixed by an assumed volume for each oxide, which the added thickness mostly repeats.", "note": "This is one small glass. Its step scatters from glass to glass by 0.6 to 1.2 V, depending on the layer, so only the mean of many is a prediction. A state's shares are as the DFT code divides it among the atoms, and another division would give other shares.", "zero_of_the_shifts": "The blank only adds HfO₂ to HfO₂, which should shift nothing, yet its vacuum step lies 0.26 ± 0.05 V from that of the stack with no layer, for an unknown cause. So the zero of these shifts is unsure by about that much, and those from the blank were mostly more negative than the measured ones.", "threshold_shift_of_all_cells_V": {"mean": 0.158, "standard_error": 0.072, "cells": 126, "mean_from_the_stack_with_no_layer": 0.423}, "r2SCAN": {"vacuum_step_hafnia_less_silica_eV": -2.293, "slab_gap_eV": 3.966, "highest_filled_state_shares": {"Si": 0.03, "O": 0.95, "Hf": 0.0, "Be": 0.02, "Ge": 0.0}, "lowest_empty_state_shares": {"Si": 0.0, "O": 0.41, "Hf": 0.56, "Be": 0.0, "Ge": 0.03}, "threshold_shift_V": 0.151, "largest_force_left_eV_per_angstrom": 0.096, "dopants": {"Be": {"effective_coordination_number": 3.33, "oxygen_bond_angstrom": 1.599, "share_of_its_oxygens_on_Si": 0.42, "share_of_its_oxygens_on_Hf": 0.67}, "Ge": {"effective_coordination_number": 4.18, "oxygen_bond_angstrom": 1.782, "share_of_its_oxygens_on_Si": 0.2, "share_of_its_oxygens_on_Hf": 0.67}}, "Si_O_Si_bridges": 42, "oxygens_on_one_Si": 12, "O_O_bonds": 0}, "structure_from_the_learned_potentials": {"cell_angstrom": [10.5, 10.5, 29.0], "elements": "Si Si O O O Si O Si Si O O Si O O Si O O O O O O Si O O Si Si Si Si O O O Si O O O O Si O Si O O O O O Si O O O Si O O Si O Si O O Si O O O Si O Si O O O O O Si O Si O Hf O Hf O O O O O O O O O Hf Hf Hf Hf O O O O O O O Hf Hf Hf O O O O O Hf Hf O O O O Hf O Hf O O O Hf O Hf Hf O Hf O O Hf O O O O Hf Hf Hf O Hf O O O O O Hf O Hf O O O Be Be O O Ge O O Ge O O Be O O O O O Ge Ge Be O", "tags": "11010011101110000100101101000010011000100000001101111100010111110011101111111111112121212122211211222122222122221212212212121221212111212111122211111111111111111111", "positions_angstrom": [[9.528, 4.893, 14.994], [5.7, 7.508, 9.81], [6.332, 1.3, 5.49], [2.031, 5.029, 9.965], [5.314, 8.679, 8.698], [4.929, 1.329, 6.344], [4.446, 0.244, 12.925], [7.187, 3.546, 10.533], [0.936, 1.778, 12.462], [9.841, 3.925, 7.217], [5.803, 3.075, 9.818], [8.42, 1.183, 12.26], [1.319, 3.213, 11.772], [1.359, 10.039, 5.737], [8.41, 9.022, 7.684], [3.289, 8.158, 5.917], [5.456, 6.79, 6.714], [7.097, 4.778, 11.573], [3.045, 9.826, 7.93], [9.927, 9.384, 7.255], [4.385, 6.722, 10.334], [8.284, 3.799, 7.679], [3.071, 2.589, 9.878], [9.976, 1.375, 11.912], [10.483, 0.13, 6.382], [9.881, 8.351, 12.809], [7.74, 1.018, 6.265], [6.879, 6.454, 7.408], [4.402, 2.863, 6.424], [0.426, 1.409, 7.252], [0.684, 7.435, 12.922], [3.821, 6.833, 6.696], [3.861, 0.31, 5.654], [3.573, 4.324, 14.347], [8.93, 5.829, 16.232], [8.003, 7.577, 7.079], [0.567, 2.962, 7.644], [3.082, 6.84, 8.175], [1.72, 3.456, 10.237], [7.867, 2.301, 7.251], [8.279, 9.181, 9.276], [9.19, 0.723, 5.511], [6.716, 6.516, 9.027], [3.444, 5.372, 6.07], [4.472, 10.071, 8.703], [1.948, 3.514, 7.069], [8.073, 1.159, 13.877], [4.057, 10.305, 10.304], [2.856, 9.693, 6.3], [8.58, 7.943, 13.694], [7.672, 2.316, 11.428], [2.88, 6.405, 9.697], [6.582, 8.152, 11.012], [7.214, 4.91, 13.192], [8.104, 3.951, 9.271], [0.556, 2.949, 9.262], [3.469, 4.04, 7.019], [2.728, 6.039, 12.864], [7.447, 10.14, 7.046], [9.663, 5.608, 18.932], [4.316, 3.638, 9.963], [2.03, 0.683, 11.942], [2.113, 7.433, 12.18], [0.638, 5.001, 14.816], [3.98, 4.497, 8.524], [5.157, 0.792, 7.878], [1.925, 7.379, 10.572], [7.813, 10.286, 11.706], [3.364, 10.26, 11.798], [7.414, 4.981, 6.983], [7.991, 8.957, 10.822], [9.361, 8.242, 11.29], [7.798, 6.731, 19.371], [2.486, 0.302, 15.159], [7.569, 1.246, 19.3], [4.978, 1.827, 15.032], [9.435, 8.01, 19.791], [6.426, 6.215, 13.664], [6.742, 3.606, 14.023], [1.339, 0.548, 17.938], [7.263, 4.909, 18.535], [7.697, 2.444, 17.613], [2.379, 9.58, 23.501], [5.867, 7.412, 19.842], [2.376, 2.896, 21.976], [2.535, 3.932, 18.111], [5.876, 8.145, 21.981], [8.664, 9.781, 14.901], [4.127, 6.742, 21.495], [9.432, 0.276, 19.035], [9.378, 9.577, 23.506], [7.626, 9.264, 21.688], [2.376, 1.52, 23.448], [9.39, 8.523, 16.356], [6.44, 10.319, 18.654], [4.129, 0.231, 23.073], [1.269, 1.598, 15.866], [0.674, 6.887, 19.437], [2.377, 6.771, 23.451], [0.627, 9.264, 21.685], [0.63, 6.743, 21.494], [9.298, 2.811, 19.726], [0.627, 4.014, 21.683], [5.877, 2.897, 21.976], [7.628, 0.23, 23.074], [2.375, 4.329, 23.502], [7.625, 6.744, 21.495], [6.052, 2.69, 19.677], [4.126, 1.493, 21.492], [7.627, 5.48, 23.074], [0.629, 1.492, 21.49], [9.377, 2.896, 21.975], [1.172, 7.95, 17.658], [5.878, 4.325, 23.505], [7.414, 7.671, 17.73], [4.127, 5.48, 23.076], [7.628, 1.492, 21.491], [6.138, 9.215, 16.974], [0.628, 5.48, 23.073], [9.378, 6.767, 23.448], [0.529, 1.751, 19.354], [4.127, 4.014, 21.688], [2.443, 7.94, 19.935], [9.377, 8.146, 21.98], [0.527, 3.172, 17.737], [4.13, 9.267, 21.684], [9.377, 1.516, 23.444], [4.435, 4.746, 18.716], [2.378, 8.147, 21.978], [7.042, 2.278, 15.449], [0.628, 0.231, 23.072], [4.085, 7.702, 17.642], [4.016, 6.699, 19.447], [5.573, 3.517, 16.607], [5.876, 9.574, 23.51], [2.13, 5.543, 19.258], [9.378, 4.327, 23.503], [2.248, 2.758, 19.748], [9.078, 4.012, 17.771], [9.071, 3.452, 15.719], [10.374, 9.674, 17.642], [5.878, 1.514, 23.443], [7.628, 4.014, 21.686], [5.874, 6.766, 23.451], [3.693, 4.757, 12.75], [8.298, 7.358, 16.41], [2.501, 7.367, 15.035], [7.174, 0.23, 16.069], [5.899, 3.802, 18.305], [7.1, 8.185, 15.44], [2.99, 8.771, 12.36], [2.307, 5.57, 14.714], [4.7, 9.546, 15.696], [10.05, 0.424, 16.09], [7.183, 7.399, 14.114], [8.821, 5.079, 13.57], [2.893, 2.823, 16.459], [2.478, 5.531, 16.672], [10.143, 9.779, 13.51], [0.883, 2.118, 14.036], [2.607, 7.349, 16.76], [4.152, 0.308, 14.653], [4.189, 3.178, 15.532], [4.212, 4.276, 11.439]]}, "structure_after_r2SCAN": {"cell_angstrom": [10.5, 10.5, 29.0], "elements": "Si Si O O O Si O Si Si O O Si O O Si O O O O O O Si O O Si Si Si Si O O O Si O O O O Si O Si O O O O O Si O O O Si O O Si O Si O O Si O O O Si O Si O O O O O Si O Si O Hf O Hf O O O O O O O O O Hf Hf Hf Hf O O O O O O O Hf Hf Hf O O O O O Hf Hf O O O O Hf O Hf O O O Hf O Hf Hf O Hf O O Hf O O O O Hf Hf Hf O Hf O O O O O Hf O Hf O O O Be Be O O Ge O O Ge O O Be O O O O O Ge Ge Be O", "tags": "11010011101110000100101101000010011000100000001101111100010111110011101111111111112121212122211211222122222122221212212212121221212111212111122211111111111111111111", "positions_angstrom": [[9.694, 5.011, 14.898], [5.716, 7.519, 9.81], [6.332, 1.3, 5.49], [2.032, 5.066, 9.965], [5.314, 8.679, 8.698], [4.929, 1.329, 6.344], [4.556, 0.329, 12.875], [7.191, 3.53, 10.517], [0.99, 1.83, 12.436], [9.841, 3.925, 7.217], [5.812, 3.053, 9.805], [8.498, 1.196, 12.211], [1.347, 3.27, 11.759], [1.359, 10.039, 5.737], [8.41, 9.022, 7.684], [3.289, 8.158, 5.917], [5.456, 6.79, 6.714], [7.15, 4.775, 11.545], [3.045, 9.826, 7.93], [9.927, 9.384, 7.255], [4.403, 6.734, 10.339], [8.284, 3.799, 7.679], [3.068, 2.61, 9.875], [10.046, 1.413, 11.853], [10.483, 0.13, 6.382], [9.984, 8.371, 12.754], [7.74, 1.018, 6.265], [6.879, 6.454, 7.408], [4.402, 2.863, 6.424], [0.426, 1.409, 7.252], [0.796, 7.478, 12.899], [3.821, 6.833, 6.696], [3.861, 0.31, 5.654], [3.747, 4.429, 14.302], [9.095, 5.967, 16.119], [8.003, 7.577, 7.079], [0.567, 2.962, 7.644], [3.082, 6.84, 8.175], [1.723, 3.491, 10.217], [7.867, 2.301, 7.251], [8.279, 9.181, 9.276], [9.19, 0.723, 5.511], [6.716, 6.516, 9.027], [3.444, 5.372, 6.07], [4.472, 10.071, 8.703], [1.948, 3.514, 7.069], [8.204, 1.214, 13.836], [4.094, 10.354, 10.29], [2.856, 9.693, 6.3], [8.738, 7.968, 13.706], [7.691, 2.284, 11.382], [2.9, 6.425, 9.694], [6.605, 8.16, 11.015], [7.357, 4.979, 13.14], [8.104, 3.951, 9.271], [0.556, 2.949, 9.262], [3.469, 4.04, 7.019], [2.856, 6.113, 12.819], [7.447, 10.14, 7.046], [9.871, 5.762, 18.808], [4.331, 3.634, 9.945], [2.11, 0.748, 11.958], [2.219, 7.501, 12.148], [0.811, 5.097, 14.752], [3.98, 4.497, 8.524], [5.157, 0.792, 7.878], [1.977, 7.441, 10.554], [7.908, 10.263, 11.728], [3.44, 10.331, 11.788], [7.414, 4.981, 6.983], [8.027, 8.938, 10.82], [9.395, 8.198, 11.268], [8.008, 6.867, 19.279], [2.644, 0.459, 15.113], [7.763, 1.376, 19.22], [5.154, 1.93, 14.975], [9.648, 8.165, 19.687], [6.577, 6.289, 13.614], [6.928, 3.686, 13.998], [1.522, 0.671, 17.869], [7.469, 5.041, 18.455], [7.896, 2.574, 17.547], [2.582, 9.736, 23.404], [6.069, 7.568, 19.757], [2.58, 3.052, 21.878], [2.738, 4.077, 18.03], [6.079, 8.301, 21.884], [8.824, 9.858, 14.848], [4.33, 6.898, 21.398], [9.623, 0.434, 18.978], [9.582, 9.732, 23.408], [7.83, 9.42, 21.591], [2.579, 1.676, 23.35], [9.547, 8.633, 16.33], [6.632, 10.45, 18.616], [4.332, 0.387, 22.975], [1.42, 1.744, 15.825], [0.885, 7.033, 19.329], [2.58, 6.927, 23.353], [0.83, 9.42, 21.588], [0.833, 6.899, 21.397], [9.512, 2.973, 19.648], [0.83, 4.17, 21.585], [6.08, 3.053, 21.878], [7.831, 0.386, 22.976], [2.578, 4.485, 23.405], [7.829, 6.9, 21.397], [6.252, 2.84, 19.607], [4.329, 1.649, 21.394], [7.831, 5.636, 22.977], [0.833, 1.648, 21.392], [9.581, 3.052, 21.878], [1.383, 8.106, 17.558], [6.082, 4.481, 23.407], [7.584, 7.789, 17.662], [4.33, 5.636, 22.979], [7.832, 1.648, 21.394], [6.289, 9.33, 16.931], [0.831, 5.636, 22.976], [9.581, 6.923, 23.351], [0.73, 1.893, 19.264], [4.331, 4.17, 21.59], [2.648, 8.092, 19.837], [9.581, 8.302, 21.882], [0.729, 3.286, 17.641], [4.334, 9.422, 21.587], [9.58, 1.672, 23.347], [4.638, 4.888, 18.637], [2.582, 8.303, 21.881], [7.213, 2.359, 15.406], [0.831, 0.387, 22.974], [4.298, 7.834, 17.546], [4.22, 6.847, 19.35], [5.766, 3.634, 16.542], [6.08, 9.73, 23.412], [2.334, 5.69, 19.177], [9.581, 4.483, 23.405], [2.442, 2.909, 19.666], [9.276, 4.145, 17.687], [9.26, 3.579, 15.655], [10.544, 9.802, 17.582], [6.082, 1.67, 23.345], [7.831, 4.17, 21.588], [6.078, 6.922, 23.353], [3.829, 4.835, 12.708], [8.458, 7.478, 16.337], [2.696, 7.485, 14.94], [7.36, 0.325, 16.05], [6.098, 3.94, 18.229], [7.233, 8.302, 15.392], [3.089, 8.837, 12.343], [2.478, 5.679, 14.656], [4.856, 9.676, 15.65], [10.229, 0.516, 16.024], [7.32, 7.47, 14.094], [8.98, 5.154, 13.469], [3.086, 2.956, 16.392], [2.655, 5.68, 16.601], [10.251, 9.823, 13.411], [0.931, 2.186, 14.007], [2.817, 7.504, 16.659], [4.304, 0.428, 14.603], [4.381, 3.294, 15.467], [4.267, 4.285, 11.41]]}, "run_times": ["melt and quench of 2 cells with the learned potential PET-MAD, 64 runs (164 atoms): 3,076 to 6,267 s each on 4 vCPUs (AMD EPYC).", "r²SCAN relaxation, 128 runs (164 atoms): 103 to 547 s each on 16 vCPUs (AMD EPYC, Intel Xeon).", "HSE06 single point, 4 runs (164 atoms): 415 to 1,285 s each on 16 vCPUs (AMD EPYC, Intel Xeon)."]}